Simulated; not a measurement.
{"formula": "Rb2Pb4O7", "space_group": "P-1", "property": "elastic stiffness", "method": {"name": "r²SCAN, from the stresses under strains of about 1% with the atoms relaxed, at 0 K", "program": "dft", "known_error": "In our tests of r²SCAN on semiconductors and insulators without moments, the bulk modulus was typically 6% from the measured one (167 crystals), and the shear modulus 4%, mostly too high (57)."}, "notes": ["The constants are the independent ones, in Voigt's notation, with x along a and y in the plane of a and b.", "The first three moduli are a polycrystal's, as Hill's means of Reuss's and Voigt's bounds, and they give the sound speeds and the Debye temperature. The hydrostatic bulk modulus is a single crystal's, in the limit of zero pressure. The minimum conductivity is Cahill's estimate of what vibrations alone would carry in the same solid fully disordered, at high temperature, and isn't the crystal's.", "An elastically stable crystal can still have unstable vibrations.", "The values leave out spin–orbit coupling.", "The remaining notes are on the crystal's structure and ground state.", "The gap in r²SCAN is typically 20 to 30% too narrow, by our tests."], "caution": "Some of these results are doubtful; see the notes after them.", "values": {"bulk_modulus_GPa": 39.6, "shear_modulus_GPa": 18.8, "young_modulus_GPa": 48.7, "poisson_ratio": 0.3, "elastically_stable": true, "elastic_constants_GPa": {"C11": 124, "C12": 21.4, "C13": 18.7, "C22": 70.9, "C23": 26.9, "C33": 48.1, "C44": 7.3, "C55": 26.9, "C66": 17.9, "C14": 0.3, "C15": 0.2, "C16": 0.1, "C24": 0.3, "C25": -0.2, "C26": -0.1, "C34": 0.9, "C35": 0.6, "C36": 0.3, "C45": -0.2, "C46": -0.1, "C56": -3.2}, "density_g_per_cm3": 7.4, "hydrostatic_bulk_modulus_GPa": 37.4, "bulk_modulus_bounds_GPa": [37.4, 41.9], "shear_modulus_bounds_GPa": [15.5, 22.1], "universal_anisotropy_index": 2.3, "bulk_over_shear_modulus": 2.11, "young_moduli_along_x_y_z_GPa": [114, 54.8, 36.8], "linear_compressibilities_along_x_y_z_per_TPa": [4.59, 6.98, 15.2], "longitudinal_sound_speed_km_per_s": 2.96, "transverse_sound_speed_km_per_s": 1.59, "mean_sound_speed_km_per_s": 1.78, "debye_temperature_K": 198, "minimum_lattice_thermal_conductivity_W_per_m_K": 0.48}, "structure": {"cell": {"a": 6.685, "b": 7.393, "c": 10.446, "alpha": 101.59, "beta": 99.19, "gamma": 90.01}, "sites": [["Rb", "2i", 0.0764, 0.3309, 0.3148], ["Rb", "2i", 0.4185, 0.6685, 0.685], ["Pb", "2i", 0.0924, 0.8512, 0.3755], ["Pb", "2i", 0.2423, 0.1079, 0.9678], ["Pb", "2i", 0.2659, 0.6622, 0.0635], ["Pb", "2i", 0.4043, 0.1494, 0.6237], ["O", "2i", 0.0463, 0.8464, 0.1668], ["O", "2i", 0.1497, 0.9376, 0.5965], ["O", "2i", 0.1542, 0.3365, 0.6197], ["O", "2i", 0.2277, 0.8115, 0.9043], ["O", "2i", 0.3412, 0.6614, 0.3666], ["O", "2i", 0.3517, 0.0626, 0.4043], ["O", "2i", 0.4621, 0.1556, 0.8328]], "relaxed_in": "r²SCAN", "starting_structure": "a calculated one from the Materials Project"}, "ground_state": {"method": "r²SCAN", "program": "dft", "energy_above_hull_meV_per_atom": 0, "magnetic_order": "none"}, "notes_on_the_results": {"notes": ["The crystal is so anisotropic that its polycrystal's shear modulus, and what follows from that, is only a rough guide."]}, "run_times": {"this_property": ["r²SCAN relaxation in a fixed cell for the elastic constants, 13 runs (26 atoms, 40 k-points): from 24 s (4 steps) to 69 s (7 steps) on 16 vCPUs, summing to 8.4 min."]}}